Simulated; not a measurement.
{"formula": "BaSrNb2O6", "space_group": "P4/mmm", "property": "optical response and colour of a metal", "method": {"name": "r²SCAN", "program": "dft", "known_error": "In our tests on 21 metals, its reflectance near 633 nm missed the measured one by 4 percentage points in the median, but by 19 to 28 in copper, TiN and AuAl₂, and in an earlier test by 38 in VN."}, "notes": ["The spectrum is that of independent particles, without local fields or spin–orbit coupling. The free electrons' damping isn't calculated, but taken as 0.1 eV. The transitions between bands are smeared by 0.1 eV, and their lifetimes, which would smooth peaks and dips, are left out.", "A reflectance is a flat surface's at normal incidence, and the colour is that of its mirror reflection in daylight. They and ε are means over polarisations. The film is free-standing and has that mean ε, and the sunlight is AM1.5G. The sphere is far smaller than the wavelength, and a value for a range is a mean over photon energy. The dip is the lowest clear local minimum from 390 to 750 nm, and its place is only rough.", "Correlation, which makes the electrons of a narrow d band heavier, is left out, so the real plasma energies are probably lower.", "The lowest plasmon is taken as the first energy at which ε₁ rises through zero with an ε₂ under 2, or under 5 if that zero is sharp. The strongest peak of energy loss can lie far higher."], "structure": {"cell": {"a": 4.07, "c": 8.127}, "sites": [["Ba", "1a", 0, 0, 0], ["Sr", "1b", 0, 0, 0.5], ["Nb", "2h", 0.5, 0.5, 0.2535], ["O", "1c", 0.5, 0.5, 0], ["O", "1d", 0.5, 0.5, 0.5], ["O", "4i", 0, 0.5, 0.2569]], "relaxed_in": "r²SCAN", "starting_structure": "a calculated one, made by putting other elements into a structure from the Materials Project or the Crystallography Open Database and relaxing it with the learned potential PET-OMat"}, "values": {"unscreened_plasma_energy_of_free_electrons_eV": 4.73, "polarisation_of_plasmon_and_onset": "none, as they are those of the mean ε", "lowest_plasmon_eV": 2.17, "interband_onset_eV": null, "width_of_clear_window_above_plasmon_eV": 0.54, "reflectance_percent": {"450 nm": 6, "550 nm": 5, "633 nm": 79, "650 nm": 82}, "permittivity_at_633_nm": {"ε1": -1.3, "ε2": 0.3}, "dip_in_reflectance": {"wavelength_nm": 520, "reflectance_percent": 0}, "interband_ε2": {"0.5 eV": 1.3, "0.75 eV": 0.39, "1 eV": 0.16, "1.25 eV": 0.07, "1.5 eV": 0.03, "2 eV": 0.01, "3 eV": 0.55, "5 eV": 1.9}, "plasmonic_quality_−ε1/ε2_at_633_nm": 4.2, "colour_CIELAB": {"L*": 58, "a*": 62, "b*": 54, "C*": 82}, "sunlight_absorbed_by_an_opaque_piece_percent": 36, "daylight_through_a_10_nm_film_percent": 97, "width_of_hyperbolic_range_eV": 0.0, "absorption_of_a_small_sphere_in_water_um2_per_um3": {"400 to 700 nm": 10, "700 to 1350 nm": 53}, "mean_interband_ε2_from_800_to_2500_nm": 0.28}, "ground_state": {"method": "r²SCAN", "program": "dft", "energy_above_hull_meV_per_atom": 1, "magnetic_order": "none"}, "notes_on_the_results": {"notes": ["With the transitions between bands, the lowest plasmon lies at 2.17 eV, where the mean ε₁ rises through zero and ε₂, with the free electrons' part, is 0.22. By axis, the lowest plasmons are: 2.17 eV across c and 2.18 eV along c.", "Up to 8 eV, the mean ε₂ of the transitions between bands has local peaks of 1.0 at 2.8 eV and 6.9 at 6.2 eV. It is already over 1 at 0.3 eV, the lowest energy that is looked at, so no onset is given. But it falls under 1 higher up. Counting only energies below 5 eV, it stays there longest from 0.56 eV, and that stretch ends at 2.71 eV. It stays under 1 from the plasmon up to 2.71 eV, which is a clear window of 0.54 eV.", "Between 0.5 and 5 eV, a small sphere of it in water absorbs with its most prominent peak at 1.69 eV, where its cross-section for each volume is 367 μm² per μm³ and ε is −3.5 + 0.49i. The sphere's plasmon needs ε₁ near −3.5 and a small ε₂."]}, "run_times": {"this_property": ["r²SCAN single point with independent-particle optics (10 atoms, 432 k-points, 63 empty bands): 15 min on 4 vCPUs (AMD EPYC)."]}}